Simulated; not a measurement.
{"formula": "CdAlBiTe", "space_group": "R3m", "property": "large polarons", "method": {"name": "r²SCAN+rVV10, by Fröhlich's model and Feynman's solution of it, from the band masses, the Born charges and the vibrations at Γ, with the response to a field in r²SCAN", "program": "dft", "known_error": "In our tests on six simple semiconductors and halides, the electrons' coupling lay within 20% of the value that follows from measurements in five (listed by Devreese, arXiv:cond-mat/0004497) and was half of it in CuCl (whose measured phonon we took from memory), and holes, edges of d or f bands and compounds of Pb, Bi or Po weren't tested."}, "notes": ["Spin–orbit coupling is left out. Where the edge is made of the p, d or f levels of Bi or Te, it can change a mass severalfold, and the other values change with the mass.", "Masses are in electron masses, at the polar phonons' energy from each band edge, and α is the Fröhlich coupling. The model leaves out short-range forces, which can trap a carrier whatever its α.", "The remaining notes are on the crystal's structure and ground state.", "Without spin–orbit coupling, the gap in r²SCAN+rVV10 of a compound of Pb, Bi or Po can be far wider than the real one, as it is in PbTe and Bi₂Te₃.", "With spin–orbit coupling a gap in r²SCAN+rVV10 is usually too narrow, so it needn't be nearer the real one than the gap without."], "caution": "Some of these results are doubtful; see the notes after them.", "structure": {"cell": {"a": 4.522, "c": 22.387}, "sites": [["Cd", "3a", 0, 0, 0], ["Al", "3a", 0, 0, 0.4989], ["Bi", "3a", 0, 0, 0.1271], ["Te", "3a", 0, 0, 0.6175]], "relaxed_in": "r²SCAN+rVV10", "starting_structure": "a calculated one, made by putting other elements into a structure from the Materials Project or the Crystallography Open Database and relaxing it with the learned potential PET-OMat"}, "values": {"electron_frohlich_coupling": 0.07, "electron_polaron_binding_meV": 1.7, "electron_polaron_mass_m_e": 0.033, "hole_frohlich_coupling": 0.212, "hole_polaron_binding_meV": 5.0, "hole_polaron_mass_m_e": 0.36, "mean_longitudinal_polar_phonon_meV": 24}, "ground_state": {"method": "r²SCAN+rVV10", "program": "dft", "energy_above_hull_meV_per_atom": 13, "magnetic_order": "none"}, "notes_on_the_results": {"notes": ["ε∞ is 11.44 and ε₀ is 13.9, and 1/ε∞ − 1/ε₀, as a mean over directions, is 0.0154. The longitudinal polar modes that screen most lie between 17 and 38 meV.", "Electrons, at Γ: the conductivity mass is 0.033, and α uses ⟨√m⟩² = 0.034. Summed over the polar modes, α is 0.07, and with a mean phonon of 24 meV the length √(ħ/2mω) is 69.3 Å. The polaron is bound by 1.7 meV, and its mass is 0.033.", "Holes, at Γ: the conductivity mass is 0.35, and α uses ⟨√m⟩² = 0.30, over 2 bands. Summed over the polar modes, α is 0.21, and with a mean phonon of 24 meV the length √(ħ/2mω) is 23.3 Å. The polaron is bound by 5.0 meV, and its mass is 0.36. With the band's anisotropy, the coupling is taken to add to the polaron's mass as α = 0.25 would in a round band. By direction and band, the masses run from about 0.026 to 2.3 or more, so one mass stands for them only roughly.", "With so narrow a calculated gap, ε∞ and a light band's mass can be far off, and the polarons' values with them.", "Spin–orbit coupling closes the gap in r²SCAN+rVV10, so these values, which leave it out, may be far off."]}, "run_times": {"this_property": ["r²SCAN+rVV10 finite-difference Γ-point phonons with their ground state (4 atoms, 256 k-points): 50 s on 16 vCPUs (AMD EPYC).", "r²SCAN DFPT permittivity and Born charges with their ground state (4 atoms, 256 k-points, 2,592-point k-mesh for the field's response in a reduced basis): 5.3 min on 16 vCPUs (AMD EPYC).", "r²SCAN+rVV10 single point with band energies (4 atoms, 196 k-points, bands at 56 k-points): 23 s on 4 vCPUs (AMD EPYC).", "Together these used 99 vCPU-minutes."]}}